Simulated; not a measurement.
{"guest": "Pd", "face": "ε-TaN(10-11)", "about": "Pd in place of Ta, from the face inwards. That bears on whether it gathers at the face of a growing film of TaN, or is buried in it. The face was cut from the crystal with a = 5.21, c = 2.91 Å, with N outermost.", "method": "Plane-wave PAW DFT in VASP 6.6.1, with its usual datasets at 450 eV. rev-vdW-DF2 made the structures, from the proposals of the learned potential PET-MAD. RPBE, BEEF-vdW and r²SCAN+rVV10 are single points on those, with all lengths scaled to each one's own lattice. The face is an ideal one, in a small cell with no other defect, and energies are electronic unless they say otherwise. The slab is Ta45N45, 11.6 Å thick with its lowest 33 atoms held, in a cell of 0.84 nm² by 25.2 Å. Its k-mesh is 2×2 shifted for structures and 4×4 shifted for energies, which are extrapolated from a Gaussian smearing of 0.2 eV, and have a dipole correction. The slab's runs have no spin, and each state was tested for a magnet from one start in rev-vdW-DF2. Against rev-vdW-DF2's, lengths are +0.8% in RPBE, +0.4% in BEEF-vdW, -0.2% in r²SCAN+rVV10. The guest is counted from solid Pd, and the atom that it replaces from solid Ta, which needn't be in equilibrium with this compound.", "search": "One Ta atom was replaced in each of 4 of its planes, which belong to 2 unlike sublattices. Energies are compared within each. At each site, PET-MAD relaxed 32 starts up to 1.5 Å off the site, and DFT the lowest one or two that stayed within 2.4 Å of it and left the other atoms on theirs. Any structure in which whole planes of the film had slid was set aside, even if lower, since these values are for the unfaulted film. The guest may be lower between the atoms, on top of the face, or where a neighbour has filled the site, none of which is sought here, and nor is any barrier.", "known_errors": ["Our check against measurements, mostly quoted ones, had only lone atoms in pure metals, with no halogen and only two on a lattice site. It added the interstitials' zero-point energies. For the deepest H's energy against the enthalpy of solution in the bulk, in 14 cases (H), rev-vdW-DF2 was off by a mean 0.11 eV (24% of their mean size), and by 21% in the changes between them, which met our mark. The first figure is 42% in RPBE, 52% in BEEF-vdW and 23% in r²SCAN+rVV10. For the face's state against the deepest, beside the enthalpy of segregation, in 15 cases (C, S, Si and H), rev-vdW-DF2 was off by a mean 0.29 eV (23% of their mean size), and by 56% in the changes between them, which missed our mark. The first figure is 25% in RPBE, 25% in BEEF-vdW and 30% in r²SCAN+rVV10. Those on a lattice site were off by 0.70 eV (50%) and 0.75 eV (79%), against measurements that we had marked beforehand as weak.", "In random samples, the differences between a case's states and tops moved by a mean 0.01 eV (1% of their mean size) and at most 0.10 eV, in 174 cases, with two more k-points each way in rev-vdW-DF2. Lone atoms' formation energies then moved by a mean 0.01 eV (1% of their mean size) and at most 0.14 eV, in 171 cases. The Bader charges' grid wasn't tested.", "Our DFT code, a second code with its own datasets, differed on the energies between states and tops by a mean 0.02 eV (1% of their mean size) and at most 0.14 eV, in 122 cases, and in r²SCAN+rVV10 by a mean 0.02 eV (1% of their mean size) and at most 0.15 eV, in 122 cases. It didn't repeat the formation energies.", "On lattice sites, a larger slab moved those differences in rev-vdW-DF2 by a mean 0.11 eV (13% of their mean size) and at most 0.53 eV, in 18 cases, and the formation energies by a mean 0.09 eV (5% of their mean size) and at most 0.59 eV, in 20 cases.", "Between the atoms, a larger slab moved those differences in rev-vdW-DF2 by a mean 0.08 eV (4% of their mean size) and at most 0.37 eV, in 9 cases, and the formation energies by a mean 0.05 eV (4% of their mean size) and at most 0.20 eV, in 9 cases.", "With three times the starts, on the same potential, 1 of 119 states and 1 of 15 tops were new or over 0.05 eV lower."], "sites": [{"site_under_the_outermost_atoms_Å": 0.6, "sublattice": "A", "the_guest_lies": "in the site", "formation_energy_eV": {"rev-vdW-DF2": 1.65, "RPBE": 1.37, "BEEF-vdW": 1.39, "r²SCAN+rVV10": 1.7, "range": "0.33 eV, 22% of their mean size", "signs": "agree"}, "energy_over_that_at_3.7_Å_eV": {"rev-vdW-DF2": -3.6, "RPBE": -3.51, "BEEF-vdW": -3.58, "r²SCAN+rVV10": -3.75, "range": "0.24 eV, 7% of their mean size", "signs": "agree"}, "in_rev-vdW-DF2": {"move_off_the_site_Å": 0.57, "height_over_the_clean_face's_outermost_atoms_Å": -0.54, "nearest_neighbours_Å": {"N": [2.08, 2.12, 2.42], "Ta": [2.59, 2.87, 3.05, 3.06]}, "bader_charge_e": -0.01, "largest_move_of_a_film_atom_Å": 0.19, "it_and_its_neighbours_Å": "Pd 0.00 0.00 -0.54; N -0.33 1.97 0.03; N 0.45 -1.66 -1.78; N -1.35 0.67 -2.44; Ta 2.42 -0.60 -1.23; Ta 1.31 2.53 -0.85; Ta 0.39 1.25 -3.30; Ta -1.47 -1.43 -2.81"}}, {"site_under_the_outermost_atoms_Å": 0.9, "sublattice": "B", "the_guest_lies": "in the site", "formation_energy_eV": {"rev-vdW-DF2": 2.05, "RPBE": 1.75, "BEEF-vdW": 1.77, "r²SCAN+rVV10": 2.17, "range": "0.42 eV, 22% of their mean size", "signs": "agree"}, "energy_over_that_at_3.3_Å_eV": {"rev-vdW-DF2": -1.56, "RPBE": -1.7, "BEEF-vdW": -1.79, "r²SCAN+rVV10": -1.67, "range": "0.23 eV, 14% of their mean size", "signs": "agree"}, "in_rev-vdW-DF2": {"move_off_the_site_Å": 0.31, "height_over_the_clean_face's_outermost_atoms_Å": -1.15, "nearest_neighbours_Å": {"N": [2.18, 2.21], "Ta": [2.61, 2.98]}, "bader_charge_e": -0.3, "largest_move_of_a_film_atom_Å": 1.27, "it_and_its_neighbours_Å": "Pd 0.00 0.00 -1.15; N 0.06 2.08 -1.81; N 1.93 -0.98 -0.73; Ta -0.87 -1.10 -3.35; Ta 1.03 -2.79 -1.18"}}, {"site_under_the_outermost_atoms_Å": 3.3, "sublattice": "B", "the_guest_lies": "in the site", "formation_energy_eV": {"rev-vdW-DF2": 3.62, "RPBE": 3.45, "BEEF-vdW": 3.56, "r²SCAN+rVV10": 3.84, "range": "0.39 eV, 11% of their mean size", "signs": "agree"}, "in_rev-vdW-DF2": {"move_off_the_site_Å": 0.35, "height_over_the_clean_face's_outermost_atoms_Å": -3.05, "nearest_neighbours_Å": {"N": [2.13, 2.13, 2.23], "Ta": [2.66]}, "bader_charge_e": -0.06, "largest_move_of_a_film_atom_Å": 0.16, "it_and_its_neighbours_Å": "Pd 0.00 0.00 -3.05; N -0.19 1.70 -4.31; N 1.58 -1.40 -3.29; N -1.93 -0.83 -2.30; Ta 0.68 1.10 -0.74"}}, {"site_under_the_outermost_atoms_Å": 3.7, "sublattice": "A", "the_guest_lies": "in the site", "formation_energy_eV": {"rev-vdW-DF2": 5.24, "RPBE": 4.88, "BEEF-vdW": 4.97, "r²SCAN+rVV10": 5.45, "range": "0.57 eV, 11% of their mean size", "signs": "agree"}, "in_rev-vdW-DF2": {"move_off_the_site_Å": 0.47, "height_over_the_clean_face's_outermost_atoms_Å": -3.85, "nearest_neighbours_Å": {"N": [2.12, 2.19, 2.2, 2.23], "Ta": [2.71, 2.94, 2.95, 2.96, 2.98, 2.99]}, "bader_charge_e": 0.22, "largest_move_of_a_film_atom_Å": 0.33, "it_and_its_neighbours_Å": "Pd 0.00 0.00 -3.85; N 0.30 2.02 -3.26; N 0.32 -1.93 -4.84; N 1.34 -0.58 -2.21; N -0.67 0.67 -5.86; Ta 0.96 2.04 -5.35; Ta 0.52 1.30 -1.26; Ta 1.02 -2.60 -2.88; Ta 2.90 0.12 -3.26; Ta -1.34 -1.38 -6.13; Ta 1.96 -1.20 -5.76"}}], "doubts": ["Some of these results are doubtful; see the notes after them."], "notes_on_the_results": {"doubts": ["The state at 0.9 Å has one of the film's atoms 1.3 Å off its site, so its energy includes that rearrangement.", "The state at 3.7 Å isn't the lowest that was found. A structure with one of the film's atoms moved by over 1.5 Å lies 1.73 eV lower, in rev-vdW-DF2 on the structures' mesh, and such structures weren't sought for themselves."]}, "run_times": ["rev-vdW-DF2 single points on a crystal at several volumes in VASP, 3 runs (1 to 6 atoms): 374 to 472 s each on 16 vCPUs (AMD EPYC).", "RPBE single points on a crystal at several volumes in VASP, 3 runs (1 to 6 atoms): 25 to 100 s each on 16 vCPUs (AMD EPYC).", "BEEF-vdW single points on a crystal at several volumes in VASP, 3 runs (1 to 6 atoms): 225 to 478 s each on 16 vCPUs (AMD EPYC, Intel Xeon).", "r²SCAN+rVV10 single points on a crystal at several volumes in VASP, 3 runs (1 to 6 atoms): 84 to 345 s each on 16 vCPUs (AMD EPYC, Intel Xeon).", "a search with the learned potential PET-MAD, 5 runs (90 atoms): 68 to 107 s each on 16 vCPUs (AMD EPYC, Intel Xeon).", "rev-vdW-DF2 relaxation of a slab in VASP, with the learned potential PET-MAD choosing the steps, 7 runs (90 atoms): 622 to 1,719 s each on 16 vCPUs (AMD EPYC, Intel Xeon).", "rev-vdW-DF2 single point on a slab in VASP, with Bader's charges by critic2, 5 runs (90 atoms): 726 to 1,184 s each on 16 vCPUs (AMD EPYC).", "RPBE, BEEF-vdW and r²SCAN+rVV10 single points on a slab in VASP, 5 runs (90 atoms): 3,722 to 13,303 s each on 16 vCPUs (AMD EPYC, Intel Xeon).", "rev-vdW-DF2 test for spin in VASP, 5 runs (90 atoms): 1,224 to 5,497 s each on 16 vCPUs (AMD EPYC, Intel Xeon)."]}